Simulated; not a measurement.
{"material": "amorphous SiO₂/largely crystalline HfO₂ with an oxide layer of 75% V and 25% Dy", "family": "dipole layers between amorphous silica and largely crystalline hafnia", "design": {"dopant": "V", "codopant": "Dy", "share": 25}, "added_cations_1e14_per_cm2": {"Dy": 1.81, "V": 5.44}, "method": "Learned potentials made this structure. NEP89 quenched the two films, and PET-MAD relaxed them, and then, with every mass set to 25 u, melted the middle of the stack at 5000 K, held it at 3200 K for 4.5 ps, cooled it to 1400 K in 9 ps and then to 100 K, and relaxed it. r²SCAN in our DFT code at 500 eV (PAW, Γ point, dipole correction) then relaxed it for up to 12 steps, towards 0.12 eV/Å. Atoms tagged 0 stayed where the potentials put them, and those tagged 2 moved as one body. The undoped stacks' and crystalline oxides' values were calculated beforehand in our DFT code, with the same PAW files. A threshold shift is the vacuum step of a blank, which is the same stack with a layer of HfO₂, less this stack's. The learned potential is poor for open 4f shells, so it melted Y in place of Dy, and only the DFT relaxation tells the two apart. There Dy is trivalent, with its 4f electrons held in the core, so their levels are left out of the gap.", "check_against_measurements": "This method missed its check: for six elements, differences between mean shifts were 0.32 V off, where 0.25 was allowed and predicting no change gives 0.44. That supports a large change's direction, and not its size. The other quantities are unchecked. Measured with Dy alone, in other stacks: about −0.25 V from a 1 nm cap, of which an unknown share reached the interface (Van Elshocht et al., Journal of Vacuum Science and Technology B 27, 209, 2009). No measured shift was compared for V.", "limits": "There is no silicon channel, gate metal or fixed charge, and the layer was put at the interface by hand. The potentials have no explicit long-range electrostatics. PET-MAD's energies favour large dipoles more than r²SCAN's do, so it probably exaggerates differences between layers. The slab's free faces can set its gap. The melt's height is fixed by an assumed volume for each oxide, which the added thickness mostly repeats.", "note": "This is one small glass. Its step scatters from glass to glass by 0.6 to 1.2 V, depending on the layer, so only the mean of many is a prediction. A state's shares are as our DFT code divides it among the atoms, and another division would give other shares.", "caution": "Some of these results are doubtful; see the notes after them.", "zero_of_the_shifts": "The blank only adds HfO₂ to HfO₂, which should shift nothing, yet its vacuum step lies 0.26 ± 0.05 V from that of the stack with no layer, for an unknown cause. So the zero of these shifts is unsure by about that much, and those from the blank were mostly more negative than the measured ones. This layer's mean shift is negative from the blank and positive from the stack with no layer, so the calculation doesn't show which way it moves a threshold.", "threshold_shift_of_all_cells_V": {"mean": -0.246, "standard_error": 0.07, "cells": 124, "mean_from_the_stack_with_no_layer": 0.017}, "r2SCAN": {"vacuum_step_hafnia_less_silica_eV": -1.137, "slab_gap_eV": 2.39, "highest_filled_state_shares": {"O": 0.95, "Si": 0.0, "Hf": 0.05, "V": 0.0, "Dy": 0.0}, "lowest_empty_state_shares": {"O": 0.25, "Si": 0.01, "Hf": 0.01, "V": 0.72, "Dy": 0.0}, "threshold_shift_V": -0.54, "largest_force_left_eV_per_angstrom": 0.073, "dopants": {"Dy": {"effective_coordination_number": 4.54, "oxygen_bond_angstrom": 2.22, "share_of_its_oxygens_on_Si": 0.3, "share_of_its_oxygens_on_Hf": 0.2}, "V": {"effective_coordination_number": 3.99, "oxygen_bond_angstrom": 1.728, "share_of_its_oxygens_on_Si": 0.09, "share_of_its_oxygens_on_Hf": 0.57}}, "Si_O_Si_bridges": 46, "oxygens_on_one_Si": 4, "O_O_bonds": 0}, "structure_from_the_learned_potentials": {"cell_angstrom": [10.5, 10.5, 30.0], "elements": "O O O O Si O O Si Si Si O O Si O O O O Si Si O O O O O Si Si O Si O O O O O Si Si Si O Si Si Si Si O O O O O O Si O O O O O O O O O O Si Si Si O O Si O O Si O O O Si O O O Hf O O Hf O O O Hf O O Hf O Hf Hf O O O O Hf Hf Hf O O O Hf Hf O O O O O O O Hf Hf Hf Hf O O Hf Hf O O O O Hf O O Hf Hf O Hf O Hf O O O Hf O O O O O O Hf O O O O O O V O V O O O O V O O O O V O O Dy O O O Dy O O V V O", "tags": "01001011111001110110111010011010100000000111001001101010000100000110111021211212122221222112111221122222221111111222111112112112121212122222121111111111111111111111111111", "positions_angstrom": [[6.782, 2.084, 7.556], [9.256, 8.359, 10.923], [2.41, 1.189, 8.354], [6.141, 0.869, 5.317], [1.094, 6.053, 12.015], [6.708, 7.78, 6.585], [4.69, 7.697, 11.991], [0.072, 0.967, 11.499], [9.931, 5.206, 9.798], [6.112, 8.422, 11.673], [2.933, 3.084, 12.566], [4.824, 8.987, 5.438], [7.979, 6.825, 7.003], [5.317, 2.205, 12.032], [4.606, 6.114, 10.024], [0.653, 6.037, 10.467], [10.348, 5.186, 8.238], [2.5, 0.416, 9.778], [8.254, 7.528, 9.927], [9.706, 1.882, 7.959], [1.467, 1.178, 10.735], [9.101, 8.638, 13.699], [8.524, 5.948, 10.203], [5.014, 4.557, 7.754], [5.328, 0.818, 11.171], [10.426, 5.354, 6.623], [1.465, 5.712, 6.171], [9.743, 3.691, 12.251], [2.132, 9.374, 9.402], [2.702, 5.34, 8.449], [9.786, 3.802, 10.599], [10.083, 3.88, 6.067], [8.315, 3.866, 12.954], [9.359, 0.531, 8.793], [7.016, 2.098, 5.944], [4.957, 0.007, 6.045], [5.346, 5.989, 5.495], [6.513, 0.741, 8.414], [1.21, 9.049, 8.077], [5.143, 7.518, 6.105], [9.977, 2.309, 6.413], [6.744, 8.1, 10.201], [0.138, 2.428, 18.853], [10.325, 2.18, 12.539], [9.336, 6.486, 6.128], [7.905, 10.429, 8.432], [3.88, 0.424, 10.598], [2.366, 6.455, 7.322], [0.948, 1.643, 6.078], [5.941, 10.019, 11.932], [6.219, 1.188, 9.901], [7.331, 5.355, 7.192], [0.65, 7.478, 12.636], [8.602, 1.874, 5.604], [4.021, 3.638, 10.119], [1.222, 7.476, 7.867], [6.362, 3.542, 5.544], [3.753, 7.246, 6.968], [2.174, 0.802, 6.758], [4.235, 6.205, 11.608], [5.979, 4.816, 6.473], [10.334, 9.829, 8.352], [5.356, 10.391, 7.642], [4.13, 4.898, 9.07], [1.809, 9.721, 6.73], [2.708, 5.989, 12.041], [4.231, 3.416, 11.738], [3.577, 0.885, 5.937], [9.408, 0.854, 10.373], [5.0, 4.853, 12.282], [10.024, 8.607, 12.359], [8.545, 7.534, 8.323], [7.647, 5.604, 22.857], [0.57, 5.525, 19.437], [2.395, 6.723, 23.153], [2.442, 6.88, 20.981], [4.388, 0.981, 14.742], [9.397, 1.471, 23.155], [5.912, 7.003, 21.111], [7.645, 8.13, 22.665], [9.326, 4.307, 20.738], [4.145, 4.139, 24.253], [4.137, 2.882, 22.67], [5.895, 8.095, 24.616], [2.395, 1.474, 23.155], [3.684, 6.729, 15.319], [5.897, 6.721, 23.148], [4.144, 9.388, 24.251], [2.398, 5.289, 24.683], [6.178, 0.274, 17.233], [0.21, 9.681, 20.264], [0.642, 8.129, 22.667], [7.461, 8.241, 20.527], [9.76, 0.575, 19.343], [2.633, 5.571, 19.014], [5.898, 5.287, 24.677], [0.643, 2.88, 22.672], [2.891, 9.578, 20.362], [6.22, 0.532, 19.172], [5.896, 1.472, 23.153], [9.396, 2.844, 24.625], [2.393, 8.096, 24.623], [5.895, 0.036, 24.68], [2.396, 0.038, 24.681], [4.145, 0.357, 22.861], [7.645, 2.879, 22.669], [6.225, 1.678, 20.891], [9.047, 5.704, 19.275], [7.739, 2.971, 20.625], [0.703, 3.39, 20.533], [4.18, 8.039, 20.599], [2.355, 5.687, 16.982], [4.237, 4.546, 17.979], [0.645, 9.385, 24.252], [7.646, 9.384, 24.25], [9.396, 0.034, 24.682], [4.366, 6.809, 19.019], [0.558, 8.296, 15.991], [7.02, 4.525, 19.59], [5.893, 5.667, 18.428], [9.286, 7.116, 20.913], [7.646, 0.355, 22.863], [0.705, 7.824, 20.238], [2.343, 7.74, 16.63], [9.395, 8.093, 24.619], [5.123, 10.059, 15.783], [2.499, 4.048, 20.214], [7.647, 4.138, 24.25], [9.698, 10.287, 17.437], [9.394, 5.287, 24.679], [9.758, 2.322, 16.359], [0.646, 4.136, 24.256], [2.016, 1.586, 20.885], [5.894, 2.847, 24.621], [7.228, 3.106, 15.987], [0.646, 0.353, 22.862], [0.648, 5.602, 22.863], [2.394, 2.846, 24.627], [9.398, 6.72, 23.15], [4.137, 8.132, 22.667], [4.203, 1.113, 19.134], [4.145, 5.606, 22.862], [1.998, 2.956, 16.685], [7.403, 7.023, 18.92], [1.957, 7.698, 18.596], [4.08, 5.287, 16.162], [8.006, 10.027, 19.71], [7.647, 7.838, 14.338], [7.712, 6.206, 14.643], [9.36, 1.701, 21.028], [4.292, 4.046, 15.021], [5.802, 5.721, 16.437], [8.415, 2.986, 17.139], [5.663, 9.307, 20.048], [7.889, 2.016, 18.66], [6.237, 8.738, 14.772], [3.616, 9.208, 16.644], [2.695, 0.609, 19.641], [0.351, 4.814, 12.777], [9.852, 7.622, 18.447], [6.679, 4.36, 14.184], [0.188, 10.074, 12.306], [8.788, 4.597, 17.576], [1.304, 0.875, 15.538], [2.83, 2.329, 14.557], [8.328, 8.227, 16.198], [7.108, 7.622, 12.645], [0.964, 1.714, 16.913], [9.703, 8.617, 17.013], [1.638, 0.547, 18.251]]}, "structure_after_r2SCAN": {"cell_angstrom": [10.5, 10.5, 30.0], "elements": "O O O O Si O O Si Si Si O O Si O O O O Si Si O O O O O Si Si O Si O O O O O Si Si Si O Si Si Si Si O O O O O O Si O O O O O O O O O O Si Si Si O O Si O O Si O O O Si O O O Hf O O Hf O O O Hf O O Hf O Hf Hf O O O O Hf Hf Hf O O O Hf Hf O O O O O O O Hf Hf Hf Hf O O Hf Hf O O O O Hf O O Hf Hf O Hf O Hf O O O Hf O O O O O O Hf O O O O O O V O V O O O O V O O O O V O O Dy O O O Dy O O V V O", "tags": "01001011111001110110111010011010100000000111001001101010000100000110111021211212122221222112111221122222221111111222111112112112121212122222121111111111111111111111111111", "positions_angstrom": [[6.782, 2.084, 7.556], [9.284, 8.386, 10.884], [2.41, 1.189, 8.354], [6.141, 0.869, 5.317], [1.103, 6.052, 12.006], [6.708, 7.78, 6.585], [4.721, 7.682, 12.011], [0.101, 0.988, 11.472], [9.94, 5.204, 9.798], [6.143, 8.399, 11.687], [2.942, 3.111, 12.524], [4.824, 8.987, 5.438], [7.979, 6.825, 7.003], [5.311, 2.186, 12.017], [4.594, 6.123, 10.018], [0.669, 6.028, 10.458], [10.348, 5.186, 8.238], [2.506, 0.418, 9.777], [8.27, 7.532, 9.924], [9.706, 1.882, 7.959], [1.486, 1.236, 10.703], [9.117, 8.763, 13.616], [8.542, 5.957, 10.216], [5.014, 4.557, 7.754], [5.331, 0.79, 11.177], [10.426, 5.354, 6.623], [1.465, 5.712, 6.171], [9.763, 3.695, 12.243], [2.125, 9.379, 9.406], [2.702, 5.34, 8.449], [9.794, 3.8, 10.592], [10.083, 3.88, 6.067], [8.34, 3.9, 12.94], [9.359, 0.531, 8.793], [7.016, 2.098, 5.944], [4.957, 0.007, 6.045], [5.346, 5.989, 5.495], [6.513, 0.741, 8.414], [1.21, 9.049, 8.077], [5.143, 7.518, 6.105], [9.977, 2.309, 6.413], [6.76, 8.092, 10.207], [0.292, 2.502, 18.709], [10.321, 2.176, 12.528], [9.336, 6.486, 6.128], [7.905, 10.429, 8.432], [3.882, 0.389, 10.605], [2.366, 6.455, 7.322], [0.948, 1.643, 6.078], [5.964, 9.999, 11.941], [6.213, 1.169, 9.904], [7.331, 5.355, 7.192], [0.638, 7.474, 12.62], [8.602, 1.874, 5.604], [4.046, 3.629, 10.099], [1.222, 7.476, 7.867], [6.362, 3.542, 5.544], [3.753, 7.246, 6.968], [2.174, 0.802, 6.758], [4.244, 6.205, 11.607], [5.979, 4.816, 6.473], [10.334, 9.829, 8.352], [5.356, 10.391, 7.642], [4.13, 4.898, 9.07], [1.809, 9.721, 6.73], [2.717, 6.009, 12.043], [4.256, 3.414, 11.715], [3.577, 0.885, 5.937], [9.416, 0.858, 10.372], [5.016, 4.852, 12.256], [10.068, 8.642, 12.302], [8.545, 7.534, 8.323], [7.815, 5.734, 22.73], [0.723, 5.617, 19.311], [2.563, 6.853, 23.027], [2.613, 6.979, 20.853], [4.484, 0.928, 14.629], [9.565, 1.601, 23.028], [6.081, 7.119, 20.989], [7.813, 8.26, 22.538], [9.47, 4.424, 20.614], [4.313, 4.269, 24.127], [4.305, 3.012, 22.544], [6.063, 8.225, 24.49], [2.563, 1.604, 23.028], [3.77, 6.703, 15.192], [6.065, 6.851, 23.022], [4.312, 9.518, 24.125], [2.566, 5.419, 24.557], [6.331, 0.373, 17.133], [0.392, 9.789, 20.13], [0.81, 8.259, 22.541], [7.617, 8.342, 20.395], [9.894, 0.664, 19.25], [2.801, 5.647, 18.934], [6.066, 5.417, 24.55], [0.811, 3.01, 22.546], [3.053, 9.669, 20.234], [6.361, 0.641, 19.069], [6.064, 1.602, 23.027], [9.564, 2.974, 24.498], [2.561, 8.226, 24.496], [6.063, 0.166, 24.553], [2.564, 0.168, 24.554], [4.313, 0.487, 22.734], [7.813, 3.01, 22.542], [6.388, 1.791, 20.778], [9.209, 5.809, 19.148], [7.883, 3.099, 20.504], [0.837, 3.483, 20.407], [4.353, 8.134, 20.469], [2.474, 5.714, 16.906], [4.399, 4.615, 17.88], [0.813, 9.515, 24.125], [7.814, 9.514, 24.123], [9.564, 0.164, 24.555], [4.547, 6.884, 18.899], [0.71, 8.382, 15.874], [7.159, 4.633, 19.451], [6.068, 5.766, 18.256], [9.445, 7.232, 20.781], [7.814, 0.485, 22.736], [0.874, 7.929, 20.12], [2.479, 7.771, 16.515], [9.563, 8.223, 24.493], [5.267, 10.087, 15.731], [2.642, 4.138, 20.139], [7.815, 4.268, 24.123], [9.876, 10.408, 17.331], [9.563, 5.417, 24.552], [9.904, 2.442, 16.229], [0.814, 4.266, 24.13], [2.151, 1.681, 20.748], [6.062, 2.977, 24.495], [7.347, 3.189, 15.908], [0.814, 0.483, 22.735], [0.816, 5.732, 22.736], [2.562, 2.976, 24.5], [9.566, 6.851, 23.023], [4.305, 8.262, 22.54], [4.358, 1.236, 19.027], [4.313, 5.736, 22.735], [2.148, 3.005, 16.562], [7.559, 7.125, 18.781], [2.118, 7.769, 18.477], [4.163, 5.279, 16.067], [8.157, 10.144, 19.612], [7.76, 7.863, 14.313], [7.951, 6.247, 14.634], [9.53, 1.838, 20.901], [4.373, 4.016, 14.957], [5.92, 5.718, 16.256], [8.562, 3.08, 17.031], [5.82, 9.4, 19.898], [8.043, 2.131, 18.545], [6.317, 8.678, 14.787], [3.791, 9.192, 16.595], [2.856, 0.703, 19.523], [0.378, 4.808, 12.767], [10.014, 7.735, 18.327], [6.742, 4.489, 14.176], [0.29, 10.076, 12.232], [8.927, 4.699, 17.448], [1.394, 0.909, 15.461], [2.938, 2.291, 14.485], [8.476, 8.354, 16.117], [7.148, 7.577, 12.64], [1.083, 1.792, 16.825], [9.87, 8.736, 16.903], [1.828, 0.642, 18.123]]}, "notes_on_the_results": {"known_limit": "Where our DFT code holds a lanthanide's 4f shell in the core, it uses pslibrary's PAW files with an added f projector. That projector was set by agreement with VASP, so a repeat in VASP isn't wholly independent. "}, "run_times": ["melt and quench of 2 cells with the learned potential PET-MAD, 64 runs (170 atoms): 2,067 to 5,485 s each on 4 vCPUs (AMD EPYC, Intel Xeon).", "r²SCAN relaxation in our DFT code, 127 runs (170 atoms): 118 to 1,572 s each on 16 vCPUs (AMD EPYC, Intel Xeon).", "HSE06 single point in our DFT code, 4 runs (170 atoms): 917 to 1,765 s each on 16 vCPUs (AMD EPYC, Intel Xeon)."]}